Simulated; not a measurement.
{"formula": "Ba2MgC6O6N6", "space_group": "R-3", "property": "point defect", "of": {"defect": "Mg vacancy"}, "method": {"name": "HSE06 supercell at one k-point, with the atoms held where r²SCAN left them after a search in PBEsol, and corrected for its size", "program": "VASP 6.6.1, with our DFT code for the band gap and the permittivities, and pydefect 0.10.1 for the correction", "known_error": "This sort of defect wasn't checked systematically, but donors' levels deeper than 0.1 eV were 0.3 eV from measured ones on average, and anion vacancies' 0.5 eV; it binds localised holes less deeply than our study in r²SCAN, by up to 2 eV in the widest gaps."}, "notes": ["Charges from +2 to −2 were calculated, in a supercell of 84 atoms whose images lie 9.9 Å apart. There, at one mean-value k-point, away from Γ, VASP relaxed 30 defect structures with PBEsol, and then, with r²SCAN, the best at each charge that the defect held. A relaxation stops, often at its first step in the second functional, once it is predicted to gain under 4 meV more in the first or 8 meV in the second, and that gain is counted. One that runs out of steps may have up to 50 meV left. The size correction (after Kumagai and Oba) uses a static permittivity of 6.9 to 8.7 by axis.", "At a charge of 0 or above, the vacancy's holes can bond the anions around it in many ways. So further starting structures brought those anions together, or moved one towards the empty site. The most promising new structures, if any, were also relaxed in r²SCAN, and count where it finds them clearly lower. A still lower one isn't ruled out.", "The remaining notes are on the crystal's structure and ground state.", "The gap in r²SCAN is typically 20 to 30% too narrow, by our tests."], "caution": "Some of these results are doubtful; see the notes after them.", "structure": {"cell": {"a": 6.986, "c": 16.975}, "sites": [["Ba", "6c", 0, 0, 0.216], ["Mg", "3a", 0, 0, 0], ["C", "18f", 0.0583, 0.2121, 0.5896], ["O", "18f", 0.0265, 0.7772, 0.0778], ["N", "18f", 0.0595, 0.219, 0.4101]], "relaxed_in": "r²SCAN", "starting_structure": "a measured one from the Crystallography Open Database"}, "values": {"host_band_gap_eV": 5.69, "stable_charges": [0, -1, -2], "further_charges_may_be_stable": true, "transition_levels": [{"charges": "0/-1", "above_valence_band_eV": null, "below_conduction_band_eV": null}, {"charges": "-1/-2", "above_valence_band_eV": 0.62, "below_conduction_band_eV": 5.07}]}, "ground_state": {"method": "r²SCAN", "program": "our DFT code", "energy_above_hull_meV_per_atom": 2, "magnetic_order": "none"}, "notes_on_the_results": {"notes": ["VASP then ran HSE06 on two of the defect's structures and on the perfect cell, with the atoms held. Those are the states that were stable in r²SCAN or might become so, and the hybrid hasn't tested any other charge. The valence-band top is the perfect cell's highest level, moved by r²SCAN's step from its k-point to the true top, and the gap of 5.7 eV is HSE06's by our DFT code.", "As the Fermi level rises through the gap, the defect's charge goes from 0 to −1, then −2. (0/−1) isn't settled: at a charge of 0, a further hole may well be held like the one before it, but this method can't show by how much. (−1/−2) lies 0.62 eV above the valence-band top and 5.07 eV below the conduction-band bottom. It isn't known whether the defect can turn positive.", "Counting from the valence-band top, the study from r²SCAN's energies, in the same gap, has (0/−1) not settled; (−1/−2) at 1.56 eV. That study's energy at a charge of −1 isn't plain r²SCAN's, whose self-interaction tends to spread a carrier. The trapped hole's energy is taken from its orbital, as calculated in the same structure without that carrier.", "At a charge of −2, its 6 nearest O (at first 2.12 Å away) move about 0.35 Å outwards. At a charge of −1, with one unpaired electron and 59% of the atoms' spin on one O, its 6 nearest O (at first 2.12 Å away) move by up to 0.4 Å outwards.", "At a charge of −1, HSE06 leaves a force of 1.4 eV/Å, net of any in the perfect cell, on an atom, so that state might gain up to some tenths of an eV by relaxing. With self-interaction taken out, the study in r²SCAN traps a hole 1.56 eV from the valence-band top, at a charge of −1. Methods can differ by half an eV or more on such a carrier, even on one structure.", "HSE06 often makes so wide a gap too narrow, by a few tenths of an eV or, in the widest, by over 2 eV, so levels may lie further from one edge or both than is given, and one just inside the true gap may be missed."]}, "run_times": {"this_property": ["Our DFT code, r²SCAN single point (21 atoms, 50 k-points): 9 s on 4 vCPUs (AMD EPYC).", "Our DFT code, HSE06 single point with band energies (21 atoms, 3×3×3 k-mesh, bands at 2 k-points): 35 s on 16 vCPUs (AMD EPYC).", "Our DFT code, r²SCAN single point with band energies (21 atoms, 98 k-points, bands at 4 k-points): 12 s on 4 vCPUs (AMD EPYC).", "Our DFT code, r²SCAN DFPT Γ-point phonons, permittivity and Born charges with their ground state (21 atoms, 50 k-points, further k-points of its own for the field's response): 28 s on 16 vCPUs (AMD EPYC).", "pydefect, finite-size charge corrections, 37 runs: 2 to 5 s each on 4 vCPUs, summing to 88 s.", "Its runs, timed or not, include those on the perfect crystal, and the semilocal search for the defect's structures."]}}